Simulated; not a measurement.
{"formula": "K3LiSi4", "space_group": "Pnma", "property": "electronic permittivity and Born charges", "method": {"name": "HSE06 perturbation theory, with the ions held, on the structure from r²SCAN", "program": "dft", "known_error": "In our tests of HSE06 on 19 crystals without moments, the electronic permittivity was typically 2% from the measured one, and at worst 35% too low."}, "notes": ["The indices and the reflectance, at normal incidence, hold well below the gap and above the vibrations, and the polarisability is by Clausius and Mossotti's relation. A single permittivity is a mean over directions, and the single index and the reflectance follow from the mean electronic permittivity. The principal indices are listed lowest first, and the birefringence is their spread.", "Tensors have x along a and y in the plane of a and b, and a Born tensor is that of the atom at its site's listed position, with a row for each direction of the field. An element's sites are numbered in the structure's order.", "The structure's stability wasn't tested in HSE06.", "The remaining notes are on the crystal's structure and ground state.", "The gap in r²SCAN is typically 20 to 30% too narrow, by our tests."], "caution": "Some of these results are doubtful; see the notes after them.", "structure": {"cell": {"a": 7.636, "b": 9.715, "c": 12.281}, "sites": [["K", "4c", 0.1529, 0.25, 0.4006], ["K", "8d", 0.1559, 0.054, 0.6933], ["Li", "4a", 0, 0, 0], ["Si", "4c", 0.0124, 0.25, 0.916], ["Si", "4c", 0.1387, 0.25, 0.0982], ["Si", "8d", 0.2162, 0.6285, 0.4507]], "relaxed_in": "r²SCAN", "starting_structure": "a calculated one from the Materials Project"}, "values": {"electronic_permittivity": 5.68, "refractive_index": 2.38, "principal_refractive_indices": [2.291, 2.36, 2.492], "birefringence": 0.201, "reflectance_below_the_gap": 0.167, "electronic_polarisability_Å3_per_formula_unit": 33.1, "electronic_permittivity_tensor": [[5.57, 0, 0], [0, 6.21, 0], [0, 0, 5.25]], "born_charges_e": [{"site": "K1", "mean": 1.3, "tensor": [[1.55, 0, -0.05], [0, 1.29, 0], [0.01, 0, 1.05]]}, {"site": "K2", "mean": 1.2, "tensor": [[1.14, 0.07, -0.16], [-0.03, 1.03, 0.23], [-0.22, 0.16, 1.41]]}, {"site": "Li", "mean": 0.66, "tensor": [[0.43, 0.8, -0.09], [0.87, 1.54, -0.22], [-0.08, -0.19, 0.01]]}, {"site": "Si1", "mean": -1.23, "tensor": [[-1.56, 0, -0.37], [0, -1.17, 0], [-0.32, 0, -0.96]]}, {"site": "Si2", "mean": -1.14, "tensor": [[-0.96, 0, 0.09], [0, -0.94, 0], [0.09, 0, -1.52]]}, {"site": "Si3", "mean": -0.99, "tensor": [[-0.87, -0.44, -0.12], [-0.36, -1.39, -0.23], [-0.16, -0.26, -0.7]]}]}, "ground_state": {"method": "r²SCAN", "program": "dft", "energy_above_hull_meV_per_atom": 4, "magnetic_order": "none"}, "notes_on_the_results": {"notes": ["Those differ slightly, which adds to the error of any difference between the runs, and can by itself fail a check.", "The field's k-mesh was a little too coarse. So HSE06's response is corrected by two thirds of the change that r²SCAN shows from that mesh to a converged one, since HSE06's electronic permittivity changed by about that share in our tests. Uncorrected, the mean electronic permittivity is 5.54."]}, "run_times": {"this_property": ["HSE06 single point (32 atoms, 8 k-points): 46 s on 16 vCPUs (Intel Xeon).", "HSE06 DFPT permittivity and Born charges with their ground state (32 atoms, 8 k-points): 35 min on 32 vCPUs (Intel Xeon).", "r²SCAN DFPT permittivity and Born charges with their ground state (32 atoms, 8 k-points): 2.9 min on 16 vCPUs (Intel Xeon).", "r²SCAN DFPT permittivity and Born charges with their ground state (32 atoms, 24 k-points, further k-points of its own for the field's response): 77 s on 16 vCPUs (AMD EPYC).", "Together these used 20 vCPU-hours."]}}